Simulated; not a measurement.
{"formula": "Ag2ScZr2S6", "space_group": "P-31m", "property": "Bader charges", "method": {"name": "r²SCAN, with Bader's analysis of the density", "program": "our DFT code", "known_error": "In our tests on over 100 crystals, our DFT code's and VASP's mean charges of an element differed by 0.01 e in the median, and by about 0.3 e at most, in perchlorates, where our DFT code's match a calculation with all the electrons."}, "notes": ["A Bader charge is not an oxidation state: in a salt it's usually smaller, and in an alloy it also counts how the atoms share the space.", "Our own script averages the atoms' charges, and gives any maximum of the density on a bond between two like atoms of a non-metal or metalloid to those atoms.", "Electrons between the atoms, as in an electride, count as an atom's unless the density has a maximum there."], "structure": {"cell": {"a": 6.363, "c": 6.481}, "sites": [["Ag", "2c", "1/3", "2/3", 0], ["Sc", "1b", 0, 0, 0.5], ["Zr", "2d", "1/3", "2/3", 0.5], ["S", "6k", 0.3317, 0, 0.2707]], "relaxed_in": "r²SCAN", "starting_structure": "a calculated one from the Alexandria database"}, "values": {"mean_charges_e": {"Ag": 0.51, "Sc": 1.81, "Zr": 2.08, "S": -1.16}, "mean_basin_volumes_Å3": {"Ag": 18.4, "Sc": 10.2, "Zr": 12.6, "S": 25.8}}, "ground_state": {"method": "r²SCAN", "program": "our DFT code", "energy_above_hull_meV_per_atom": 78, "magnetic_order": "none"}, "notes_on_the_results": {"notes": ["The remaining notes are on the crystal's structure and ground state.", "The ground state's Fermi level lies about 0.5 eV above a gap of about 1.0 eV, with 1 electron between them for every 11 atoms."]}, "run_times": {"this_property": ["Our DFT code, r²SCAN single point with Bader charges (11 atoms, 8×8×8 k-mesh): 31 s on 4 vCPUs (Intel Xeon)."]}}